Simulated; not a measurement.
{"formula": "Mo3Se4S2", "space_group": "P3m1", "property": "lattice thermal conductivity", "of": {"temperature_K": 300}, "method": {"name": "harmonic phonons by finite displacements in r²SCAN+rVV10", "program": "Our DFT code for the forces and phonopy 4.13 for the interpolation, with our own scripts for the force constants and sums", "known_error": "In our tests of r²SCAN, 11 of 136 crystals with a measured structure had an imaginary mode, and in 7 crystals whose lowest mode was at 20i to 73i cm⁻¹, VASP's lay within 9 cm⁻¹ of it."}, "caution": "Some of these results are doubtful; see the notes after them.", "values": {"conductivity_W_per_m_K": null}, "structure": {"cell": {"a": 3.258, "c": 19.924}, "sites": [["Mo", "1a", 0, 0, 0], ["Mo", "1a", 0, 0, 0.3496], ["Mo", "1b", "1/3", "2/3", 0.6691], ["Se", "1a", 0, 0, 0.5852], ["Se", "1a", 0, 0, 0.7532], ["Se", "1b", "1/3", "2/3", 0.084], ["Se", "1b", "1/3", "2/3", 0.916], ["S", "1b", "1/3", "2/3", 0.2729], ["S", "1b", "1/3", "2/3", 0.4265]], "relaxed_in": "r²SCAN+rVV10", "starting_structure": "a calculated one from the Alexandria database"}, "ground_state": {"method": "r²SCAN+rVV10", "program": "our DFT code", "energy_above_hull_meV_per_atom": 20, "magnetic_order": "none"}, "notes_on_the_results": {"notes": ["No conductivity was calculated, since the Boltzmann equation needs every phonon to be real.", "There are imaginary modes at 1 of the 4 wavevectors that were calculated. The lowest calculated mode is 11i cm⁻¹ at A. It has 46% of its kinetic energy on Mo, 40% on Se and 14% on S, and moves the atoms mostly perpendicular to c. So the crystal would probably distort at 0 K, unless zero-point motion prevents it. Heat can make such a structure stable, which harmonic phonons can't show.", "The remaining notes are on the crystal's structure and ground state.", "The crystal lies 20 meV per atom above another structure of this formula, one from our own calculations in space group Cmcm.", "At its size, the gap in r²SCAN+rVV10 is typically 20 to 40% too narrow, by our tests, and can be under half the real one."]}, "run_times": {"this_property": ["Our DFT code, r²SCAN+rVV10 single point, 64 runs: from 28 s (9 atoms, 648 k-points) to 2.0 min (18 atoms, 324 k-points) on 16 vCPUs, summing to 63 min.", "Our DFT code, r²SCAN DFPT permittivity and Born charges with their ground state (9 atoms, 288 k-points, further k-points of its own for the field's response): 33 s on 16 vCPUs (AMD EPYC).", "phonopy, phonon spectrum and thermal properties from given force constants (9 atoms): 2 s on 4 vCPUs (AMD EPYC).", "phonopy, phonon density of states from given force constants (9 atoms): 2 s on 4 vCPUs (AMD EPYC).", "Together these used 17 vCPU-hours."]}}